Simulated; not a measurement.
{"formula": "NiPt6Ag", "space_group": "P4/mmm", "property": "relaxed structure and formation energy", "method": {"name": "r²SCAN", "program": "our DFT code", "known_error": "On magnetic metals in our tests, it missed measured formation enthalpies by 0.08 eV per atom and volumes by 2% on average. Its competing phases and elements may have used any of our builds. Put on one zero, their energies agreed within 0.13 meV per atom in nine of ten, but about one magnetic run in fifty ended in another state."}, "notes": ["A learned potential took the relaxation's first steps, and DFT finished it. No distortion of lower symmetry was looked for, except any that an order of spins or orbitals brings, so the crystal may be unstable against one.", "The values with spin–orbit coupling rest on a further run, with no atom moved and the spins started along c. All the others leave it out. In our tests on six compounds, our DFT code and VASP differed by 0.01 eV per atom on average in the coupling's effect on the formation energy.", "The hull is built from a list of measured and predicted phases of these elements, in the same method. Most of those were relaxed by a learned potential and then loosely by DFT, which in a few left the potential's cell as it was.", "In our tests the cohesive energies of 22 transition metals missed by 0.4 eV per atom on average, and a compound carries its elements' errors in proportion.", "The states at the Fermi level are averaged over about 0.1 eV.", "A label such as Pt1 counts that element's sites, in the structure's order.", "The formation energy is relative to ferromagnetic fcc Ni, fcc Pt and fcc Ag.", "Our list of phases has no other structure of this formula, so none was compared.", "r²SCAN can give a metal moments that are too large, or that the real one lacks, and can choose the wrong order."], "structure": {"cell": {"a": 3.918, "c": 7.8}, "sites": [["Ni", "1a", 0, 0, 0], ["Pt", "1c", 0.5, 0.5, 0], ["Pt", "1d", 0.5, 0.5, 0.5], ["Pt", "4i", 0, 0.5, 0.239], ["Ag", "1b", 0, 0, 0.5]], "relaxed_in": "r²SCAN", "before_relaxation": {"source": "a calculated one from the Alexandria database", "space_group": "P4/mmm", "cell": {"a": 3.947, "c": 7.894}, "sites": [["Ni", "1a", 0, 0, 0], ["Pt", "1c", 0.5, 0.5, 0], ["Pt", "1d", 0.5, 0.5, 0.5], ["Pt", "4i", 0, 0.5, 0.2392], ["Ag", "1b", 0, 0, 0.5]]}}, "values": {"formation_energy_eV_per_atom": -0.04, "energy_above_hull_meV_per_atom": 33, "cohesive_energy_eV_per_atom": 5.24, "band_gap_eV": 0.0, "states_at_fermi_level_per_eV_per_atom": 0.85, "unenhanced_sommerfeld_coefficient_mJ_per_K2_per_mol_of_atoms": 2.0, "density_g_per_cm3": 18.55, "volume_Å3_per_atom": 14.96, "magnetic_order": "antiferromagnetic", "kind_of_order_is_decided_in_this_method": true, "net_moment_μB_per_formula_unit": 0.0, "formation_energy_with_spin_orbit_eV_per_atom": -0.027, "band_gap_with_spin_orbit_eV": 0.0, "states_at_fermi_level_with_spin_orbit_per_eV_per_atom": 0.85, "dimensions_of_bonding": 3, "is_polar": false, "nearest_neighbours_Å": {"Ni–Pt": 2.7, "Pt–Pt": 2.7, "Pt–Ag": 2.77}, "neighbours": {"Ni": "12 Pt (8 at 2.70 and 4 at 2.77 Å) [cuboctahedron]", "Pt1": "8 Pt at 2.70 Å and 4 Ni at 2.77 Å [cuboctahedron]", "Pt2": "4 Ag at 2.77 Å and 8 Pt at 2.83 Å [cuboctahedron]", "Pt3": "2 Ni at 2.70 Å, 8 Pt (2 at 2.70, 4 at 2.77 and 2 at 2.83 Å) and 2 Ag at 2.83 Å [cuboctahedron]", "Ag": "12 Pt (4 at 2.77 and 8 at 2.83 Å) [cuboctahedron]"}, "shortest_distances_of_other_pairs_Å": {"Ni–Ag": 3.9, "Ni–Ni": 3.92, "Ag–Ag": 3.92}, "lowest_mixture_of_other_formulas": [{"formula": "NiPt5", "space_group": "Cmmm", "share_of_atoms": 0.75, "formation_energy_eV_per_atom": -0.07, "structure_is_from": "Alexandria"}, {"formula": "PtAg", "space_group": "R-3m", "share_of_atoms": 0.25, "formation_energy_eV_per_atom": -0.082, "structure_is_from": "the Materials Project"}], "energy_above_that_mixture_meV_per_atom": 33}, "run_times": {"relaxation_and_ground_state": ["The learned potential PET-OMat, first guess at the structure, which DFT may not use (8 atoms): 8 s on 4 vCPUs (Intel Xeon).", "Our DFT code, r²SCAN single point, 7 runs (spin-polarised): from 16 s (8 atoms, 64 k-points) to 1.8 min (8 atoms, 810 k-points) on 4 vCPUs (AMD EPYC), summing to 6.1 min.", "Our DFT code, r²SCAN relaxation, 2 runs (8 atoms, spin-polarised, 5 steps): 48 s (294 k-points) and 91 s (810 k-points) on 16 vCPUs (AMD EPYC).", "Our DFT code, r²SCAN single point, 3 runs (light settings): from 8 s (8 atoms, 294 k-points) to 31 s (16 atoms, 150 k-points, spin-polarised) on 4 vCPUs (AMD EPYC), summing to 66 s.", "Our DFT code, r²SCAN single point, 3 runs (16 atoms, spin-polarised): from 15 s (150 k-points, light settings) to 23 s (192 k-points, light settings) on 16 vCPUs (AMD EPYC), summing to 57 s.", "Our DFT code, r²SCAN relaxation (16 atoms, 392 k-points, spin-polarised, 5 steps): 26 s on 16 vCPUs (AMD EPYC).", "Our DFT code, r²SCAN single point with band energies (16 atoms, 392 k-points, bands at 99 k-points, spin-polarised): 39 s on 16 vCPUs (Intel Xeon).", "Our DFT code, r²SCAN single point with density of states (16 atoms, 72 k-points, 576-point k-mesh for the density of states, spin-polarised): 28 s on 16 vCPUs (AMD EPYC).", "Our DFT code, r²SCAN+SOC single point with density of states (16 atoms, 72 k-points, 576-point k-mesh for the density of states): 71 s on 16 vCPUs (AMD EPYC).", "Together these used 2.1 vCPU-hours."]}}